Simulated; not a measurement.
{"property": "capture of carriers at a defect's level", "host": "α-quartz SiO₂", "formula": "SiO2", "space_group": "P3_221", "defect": "Be on a site of Si", "symbol": "Be_Si", "level": "(+1/0)", "series": ["Capture at the levels of Be_Si in α-quartz SiO₂", "Capture at the (+1/0) level of Be_Si in α-quartz SiO₂, alone and with a neighbouring defect", "Capture at the (+1/0) level of defects on a site of Si in α-quartz SiO₂", "Capture at the (+1/0) level of Be on a cation's site, in several hosts"], "method": "Every value is calculated by DFT, and not measured, in our plane-wave PAW DFT code. Each is under its method's name: the screened hybrid HSE06; DD-r²SCAN, which is r²SCAN with a share of 1/ε∞ = 0.417 of unscreened exact exchange; the middle-range hybrid HISS; or plain r²SCAN, whose gap is too narrow. The cell has 144 sites, on r²SCAN's lattice, with one mean-value k-point and smooth cutoffs centred on 510 eV (HSE06 and HISS) and 540 eV (DD-r²SCAN and r²SCAN). Each charge's start came from a search of many sites, shapes and spins in r²SCAN and HSE06. HSE06 relaxed those starts. To find two states that a downhill path joins, one charge's structure is then given the other charge and relaxed. Each method relaxed both states at those spins, and followed each along the line through the minima, with closed shells kept unpolarised. Lower electronic states were searched for at both minima's structures, and not at the other points. The points take a looser SCF tolerance than the default, which moved a test's energy by under 0.2 meV. Where the carrier leaves its orbital on the defect, the difference of the two curves is extended as a straight line. Levels have Kumagai and Oba's correction (Phys. Rev. B 89, 195205), and count from that method's own band edges. The ions beyond the cell are added, as a second vibration that a point charge displaces, to the relaxation energies, Huang–Rhys factors, light, barriers and cross-sections. Cross-sections follow Alkauskas, Yan and Van de Walle (Phys. Rev. B 90, 075202), on each method's anharmonic curves. All take HSE06's electron–phonon coupling with the bands within 26 meV of the edge, uncorrected for the cell's charge, and a point charge's Sommerfeld factor at HSE06's harmonic mean mass. That analysis is by our own code. There is no spin–orbit coupling, dispersion term, vibrational entropy or narrowing of the gap by vibrations.", "lab_check": {"result": "This kind missed most of the marks that were set before it was compared with measurements. Only its levels passed. The figures are HSE06's, mostly for Si, Ge and GaN, and no gate oxide or silicon nitride was checked.", "levels": "Passed in HSE06 and DD-r²SCAN, and missed in the other two. 55 of 57 were found, and missed by 0.13 eV on average (10% of the gap), and by up to 0.67. DD-r²SCAN's missed by 0.13, HISS's by 0.18 and r²SCAN's by 0.28. Differences within a host missed by 0.14 eV, which is 90% of their mean size, though those over 0.2 eV had the right sign in 93% of pairs. The only three in oxides (Ga₂O₃ and ZnO) were all about 0.4 eV too shallow (34 to 71% of their depth). HSE06's gaps of GaN and AlN are 8% too narrow, and the other hybrids' 5 to 16% too wide. Oxides' gaps may be further off.", "relaxation_energies": "Missed. 20 were too large by 0.17 eV on average (53% of the measured mean), as an offset and not a factor, and the other hybrids' were larger still. In GaN about 0.07 eV of that comes from how the measured ones are defined. Changes within a host were good to 28%, and those over 0.1 eV had the right sign in 96% of pairs. Ten phonon energies were 37% too low, largely as they leave out the ions beyond the cell.", "light": "Missed. All 16 energies were too low, by 0.45 eV on average (17%; DD-r²SCAN's missed by 12% and HISS's by 11%) and by up to 1.3 in ZnO, though changes over 0.2 eV within a host all had the right sign. Ten widths in GaN were within 11% on average, but their order was unreliable.", "cross_sections": "Missed badly. 30 of 44 got a value. The 16 that release under three times their relaxation energy were off by a median factor of 10, and by up to 10⁵. The other 14 were off by a median factor of about 6,000, and by up to 10¹⁰ or more, nearly all too low, as were all 7 at attractive centres.", "barriers": "Missed. The cross-sections' own had a value for only 11, which missed by 0.02 eV on average, or as much as their size. Of the 16 classical barriers on the curves, 8 were under 0.1 eV, and the rest were 0.12 to 2.3 eV. So a high barrier or a small cross-section here doesn't show that the real capture is slow."}, "known_error": "A random sample, of 69 levels of 25 defects, was repeated in HSE06 in a cell about twice as large, at one k-point. In gaps over 2 eV the levels moved by 0.3% of the gap on average, the relaxation energies by 1.5% of their mean and the barriers by 5% of theirs. In narrower gaps those were 1.3%, 7% and 27%, the last mostly in a few cases. Cross-sections typically moved under twofold, but at worst by over 10⁵ (in Ge). By the later, fuller set of those repeats, about one in nine distances between the minima, and one in seven Huang–Rhys factors, moved by 10% or more. Searching 26 crossings in all coordinates changed their barriers by about 20% of their mean, and lowered 5 by over 0.1 eV. In a small cell, VASP's HSE06 repeated 172 sums of the two relaxation energies to 0.3% of their mean in the wider gaps, and to 0.5% in the narrower. In one more it ended in another electronic state, and was 55% higher. A barrier that rests on an extended curve is rough. Searching 47 defects again, with three times the random moves, found a state that was over 0.1 eV lower at 5 of their 154 stable charges (3%), all in oxides.", "definitions": "Q is the mass-weighted distance along the straight line from the higher charge's minimum (x = 0) to the lower's (x = 1). A charge's relaxation energy is its energy at the other's structure above its own minimum. Its phonon energy is from the cell's curvature along Q about that minimum, and its Huang–Rhys factor counts the phonons in its relaxation. A barrier on the curves is the least classical energy at which the two states meet, with the carrier at its band's edge. Tunnelling or a crossing off the line can make a real activation energy far lower, and a repulsive centre's field adds to it. Marcus's is (released − λ)²/4λ, for the mean relaxation energy λ, where the two are within twofold. A capture is inverted if it releases more than the final charge's relaxation energy. Light's energies are vertical ones, between the level and that band's edge. They're given where they lie in the gap and both charges keep the carrier on the defect, and don't show that it glows. A width is at half height, for a Gaussian. It takes one vibration along the line for all those in the cell, and so is narrower than they would give wherever soft and stiff ones both take part. A cross-section is for direct capture by many phonons alone, into one final structure, and is the coefficient over √(3kT/m), with the density-of-states mass. It leaves out capture through excited or hydrogen-like states, other vibrations, Auger capture and light, so a real one can be far larger. The carrier is taken to be in its band, though many oxides trap holes by themselves. A host's atom between the sites, with an empty site beside it, has sometimes just swung aside by about 1 Å, with its bonds whole. A small v is a vacancy.", "notes_with_values_in_HSE06_unless_they_name_another_method": ["Some of these results are doubtful; see the notes after them."], "band_gap_eV": {"HSE06": 7.82, "DD-r²SCAN": 10.58, "HISS": 8.97, "r²SCAN": 6.61}, "level_above_valence_band_eV": {"HSE06": 0.69, "DD-r²SCAN": 2.31, "HISS": 1.18, "r²SCAN": 0.14}, "distance_between_the_minima_u½Å": {"HSE06": 2.88, "DD-r²SCAN": 2.6, "HISS": 2.5, "r²SCAN": 2.28}, "longest_move_of_an_atom_Å": {"HSE06": 0.29, "DD-r²SCAN": 0.28, "HISS": 0.25, "r²SCAN": 0.24}, "part_of_each_relaxation_energy_from_ions_beyond_the_cell_eV": 0.33, "states": [{"charge": 1, "net_spin_μB": 1, "structure_in_HSE06": "One Be lies on a 4-fold site of Si, with 4 O at 1.49 to 1.67 Å. Of the host's other atoms, these have drawn together: O–O from 2.65 to 1.48 Å.", "relaxation_is_a_rough_one_from_an_extended_curve_in": "HSE06 and r²SCAN", "relaxation_energy_eV": {"HSE06": 1.04, "DD-r²SCAN": 1.58, "HISS": 1.36, "r²SCAN": 0.85}, "phonon_energy_meV": {"HSE06": 30, "DD-r²SCAN": 39, "HISS": 39, "r²SCAN": 25}, "Huang_Rhys_factor": {"HSE06": 26.0, "DD-r²SCAN": 35.0, "HISS": 29.0, "r²SCAN": 23.0}}, {"charge": 0, "net_spin_μB": 0, "structure_in_HSE06": "One Be lies 0.39 Å from a 4-fold site of Si, with 4 O at 1.47 to 1.84 Å. Of the host's other atoms, these have drawn together: O–O from 2.65 to 1.46 Å.", "relaxation_energy_eV": {"HSE06": 1.39, "DD-r²SCAN": 1.78, "HISS": 1.72, "r²SCAN": 0.98}, "phonon_energy_meV": {"HSE06": 32, "DD-r²SCAN": 44, "HISS": 45, "r²SCAN": 32}, "Huang_Rhys_factor": {"HSE06": 35.0, "DD-r²SCAN": 35.0, "HISS": 33.0, "r²SCAN": 23.0}}], "electron_capture": {"reaction": "Be_Si(+1) + e⁻ → Be_Si(0)", "centre": "attractive", "energy_released_eV": {"HSE06": 7.14, "DD-r²SCAN": 8.27, "HISS": 7.79, "r²SCAN": 6.46}, "barrier_rests_on_an_extended_curve_in": "r²SCAN", "barrier_on_the_curves_eV": {"HSE06": "over 2.5", "DD-r²SCAN": "over 2.5", "HISS": "over 2.5", "r²SCAN": "over 2.5"}, "Marcus's_barrier_eV": {"HSE06": "over 2.5", "DD-r²SCAN": "over 2.5", "HISS": "over 2.5", "r²SCAN": "over 2.5"}, "emitted_light_eV": {"HSE06": 5.75, "DD-r²SCAN": 6.49, "HISS": 6.07, "r²SCAN": 5.48}, "its_width_at_0_K_eV": {"HSE06": 0.66, "DD-r²SCAN": 0.75, "HISS": 0.74, "r²SCAN": 0.62}, "absorbed_light_that_frees_the_carrier_eV": {"DD-r²SCAN": 9.86}, "doubts_on_the_cross_section": "In HSE06 the capture releases over three times its relaxation energy, where one vibration gives far too little, and other routes usually take over. An attractive centre often captures much faster through its hydrogen-like states.", "direct_multiphonon_cross_section_at_300_K_cm²": {"HSE06": "under 1e-24", "DD-r²SCAN": "under 1e-24", "HISS": "under 1e-24", "r²SCAN": "under 1e-24"}, "in_HSE06": {"coupling_eV_per_u½Å": 0.023, "coupling_taken_at": "Be_Si(+1)", "Sommerfeld_factor_at_300_K": 25.0}}, "hole_capture": {"reaction": "Be_Si(0) + h⁺ → Be_Si(+1)", "centre": "neutral", "energy_released_eV": {"HSE06": 0.69, "DD-r²SCAN": 2.31, "HISS": 1.18, "r²SCAN": 0.14}, "barrier_rests_on_an_extended_curve_in": "HSE06, DD-r²SCAN, HISS and r²SCAN", "barrier_on_the_curves_eV": {"HSE06": 0.04, "HISS": 0.02}, "Marcus's_barrier_eV": {"HSE06": 0.06, "DD-r²SCAN": 0.06, "HISS": 0.02, "r²SCAN": 0.16}, "emitted_light_eV": {"DD-r²SCAN": 0.72}, "absorbed_light_that_frees_the_carrier_eV": {"HSE06": 2.07, "DD-r²SCAN": 4.09, "HISS": 2.9, "r²SCAN": 1.13}, "direct_multiphonon_cross_section_at_300_K_cm²": {"HSE06": 2.8e-15, "DD-r²SCAN": 5.5e-16, "HISS": 3.2e-15, "r²SCAN": 2.8e-17}, "its_range_among_the_hybrids_in_decades": 0.8, "in_HSE06": {"coupling_eV_per_u½Å": 0.014, "coupling_taken_at": "Be_Si(+1)", "Sommerfeld_factor_at_300_K": 1.0, "coefficient_at_300_K_cm³_per_s": 1.6e-08, "cross_section_cm²": {"150 K": 3.9e-15, "450 K": 2.3e-15}, "its_activation_energy_near_300_K_eV": -0.01}}, "agreement_between_methods": {"the_level_lies": {"in the gap's lower half": "HSE06, DD-r²SCAN, HISS and r²SCAN"}, "the_lower_barrier_on_the_curves_is": {"the hole's": "HSE06, DD-r²SCAN, HISS and r²SCAN"}, "the_electron's_capture_is": {"inverted": "HSE06, DD-r²SCAN, HISS and r²SCAN"}, "the_hole's_capture_is": {"not inverted": "HSE06, HISS and r²SCAN", "inverted": "DD-r²SCAN"}, "range_of_λ_among_the_hybrids_as_percent_of_its_mean": 32}, "atoms_in_HSE06": {"orbital_that_takes_the_carrier": "By Löwdin's projections at x = 0.5 and one k-point, which can make like atoms differ, it has 43% on O2 (mostly p), 33% on O1 (mostly p) and 6% on O5 (mostly p), and 3% on the half of the atoms that is furthest from the defect.", "bonds_and_near_distances_that_change_most_Å_from_+1_to_0": ["O1–O2 2.46 → 2.72", "O4–Be1 1.671 → 1.836", "O3–Be1 1.632 → 1.730", "Si2–O2 1.648 → 1.567", "Si1–O1 1.624 → 1.574", "O4–Si3 1.785 → 1.743", "O2–Be1 1.507 → 1.468"], "columns": "atom | place at x = 0, in Å from the defect's middle | move to x = 1, in Å | moments at x = 0 and 1, in μB | Bader charges likewise", "nearest_atoms": ["Be1 | 0.00 0.00 0.00 | 0.10 -0.16 -0.05 | 0.01 0.00 | 1.76 1.76", "O1 | 0.27 -0.94 -1.12 | -0.20 0.02 -0.20 | 0.38 0.00 | -1.35 -1.68", "O2 | 1.23 0.17 0.85 | -0.10 -0.08 0.11 | 0.48 0.00 | -1.27 -1.69", "O3 | -1.56 0.01 0.47 | 0.01 -0.03 -0.03 | 0.00 0.00 | -0.86 -0.86", "O4 | -1.08 1.27 -0.14 | 0.01 -0.02 0.04 | 0.00 0.00 | -0.86 -0.85", "Si1 | 1.05 -2.18 -1.82 | -0.12 0.05 -0.03 | 0.01 0.00 | 3.34 3.34", "Si2 | 2.34 -0.28 1.99 | -0.08 0.04 0.02 | 0.02 0.00 | 3.34 3.35", "Si3 | -1.80 2.01 -1.59 | 0.06 -0.05 0.05 | 0.00 0.00 | 3.33 3.33", "O5 | 2.34 0.92 3.04 | 0.00 0.01 0.08 | 0.04 0.00 | -1.64 -1.68", "O6 | 3.74 -0.49 1.27 | -0.02 0.09 0.07 | 0.01 0.00 | -1.66 -1.68"]}, "curves_in_HSE06": {"columns": "x | Q in u½Å | the cell's energy in eV above its own minimum, of Be_Si(+1) | of Be_Si(0). Brackets mark a point that the curve leaves out, as one charge's electrons are changing their state there or before it, and a dash one that wasn't obtained.", "points": ["-1.56 | -4.49 | 2.607 | 7.072", "-1.16 | -3.35 | 1.411 | 5.097", "-0.78 | -2.26 | 0.616 | 3.431", "-0.41 | -1.18 | 0.162 | 2.121", "0.00 | 0.00 | 0.000 | 1.053", "0.25 | 0.72 | 0.053 | 0.589", "0.50 | 1.44 | 0.199 | 0.261", "0.75 | 2.16 | 0.409 | 0.065", "1.00 | 2.88 | (0.648) | 0.000", "1.37 | 3.93 | (1.005) | 0.141", "1.76 | 5.05 | – | 0.602", "2.15 | 6.19 | – | 1.401", "2.56 | 7.38 | – | 2.596"]}, "host_crystal": {"primitive_cell_Å": ["4.9192 0.0000 0.0000", "-2.4596 4.2602 0.0000", "0.0000 0.0000 5.4160"], "supercell_matrix": [[-2, 1, 0], [-2, -3, 0], [2, 1, 2]], "nearest_image_Å": 13, "means_over_directions_in_r²SCAN": {"optical_permittivity": 2.4, "static_permittivity": 4.5, "mean_longitudinal_optical_phonon_meV": 124}, "masses_of_one_band_and_valley_in_HSE06": {"electron": {"density_of_states": 0.49, "harmonic_mean": 0.49}, "hole": {"density_of_states": 4.2, "harmonic_mean": 3.0}}}, "notes_on_the_results": {"notes_with_values_in_HSE06_unless_they_name_another_method": ["The search for starts, in HSE06 or r²SCAN, met a state a little under its own lowest Be_Si(+1), at this charge or another, in which the host had rearranged further or another defect had formed. That state wasn't taken as a start.", "In the search for starts Be_Si(0) had another spin within 0.1 eV, so its spin is undecided.", "In r²SCAN the search's lowest Be_Si(0) had a net spin of 2 μB, but that method's values here are at HSE06's spin.", "In HISS the carrier changes its orbital on the defect between the minima. The curves keep to one orbital, so barriers beyond that change are less sure.", "A level that involves a strongly relaxed state can depend on the cell. "]}, "run_times": ["HSE06 relaxation and search for lower electronic states in our DFT code, 2 runs (144 atoms): 20 to 26 s each on one H200.", "HSE06 relaxation and search for lower electronic states in our DFT code (144 atoms): 26 s on one H100.", "HSE06 in our DFT code: both charges' relaxations, the points of both curves, and the searches for lower electronic states (144 atoms): 137 s on one H200.", "HSE06 relaxation of the perfect supercell, and band edges in the primitive cell, in our DFT code (144 atoms): 15 s on one H200.", "HSE06 electron–phonon couplings with the band edges in our DFT code (144 atoms): 113 s on one H200.", "DD-r²SCAN in our DFT code: both charges' relaxations, the points of both curves, and the searches for lower electronic states (144 atoms): 214 s on one H200.", "DD-r²SCAN relaxation of the perfect supercell, and band edges in the primitive cell, in our DFT code (144 atoms): 14 s on one H200.", "HISS in our DFT code: both charges' relaxations, the points of both curves, and the searches for lower electronic states (144 atoms): 229 s on one H200.", "HISS relaxation of the perfect supercell, and band edges in the primitive cell, in our DFT code (144 atoms): 24 s on one H200.", "r²SCAN in our DFT code: both charges' relaxations, the points of both curves, and the searches for lower electronic states (144 atoms): 344 s on 32 vCPUs (AMD EPYC).", "r²SCAN relaxation of the perfect supercell, and band edges in the primitive cell, in our DFT code (144 atoms): 10 s on 32 vCPUs (AMD EPYC)."]}